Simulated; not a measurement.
{"formula": "Hf2AuP", "space_group": "R-3m", "property": "optical response and colour of a metal", "method": {"name": "r²SCAN", "program": "dft", "known_error": "In our tests on 21 metals, its reflectance near 633 nm missed the measured one by 4 percentage points in the median, but by 19 to 28 in copper, TiN and AuAl₂, and in an earlier test by 38 in VN."}, "notes": ["The spectrum is that of independent particles, without local fields or spin–orbit coupling. The free electrons' damping isn't calculated, but taken as 0.1 eV. The transitions between bands are smeared by 0.1 eV, and their lifetimes, which would smooth peaks and dips, are left out.", "A reflectance is a flat surface's at normal incidence, and the colour is that of its mirror reflection in daylight. They and ε are means over polarisations. The film is free-standing and has that mean ε, and the sunlight is AM1.5G. The sphere is far smaller than the wavelength, and a value for a range is a mean over photon energy.", "r²SCAN puts the filled d bands of Au too high, so any transitions from them begin too low, in a true metal by some tenths of an eV.", "The lowest plasmon is taken as the first energy at which ε₁ rises through zero with an ε₂ under 2, or under 5 if that zero is sharp. The strongest peak of energy loss can lie far higher. Over 8 eV ε₁ often grazes zero, so the plasmon can be many eV wide, and another zero could have counted. Its energy hasn't been tested against measurement."], "values": {"unscreened_plasma_energy_of_free_electrons_eV": 3.38, "least_unscreened_plasma_energy_over_polarisations_eV": 2.99, "polarisation_of_plasmon_and_onset": "across c", "lowest_plasmon_eV": 13.99, "interband_onset_eV": null, "reflectance_percent": {"450 nm": 43, "550 nm": 50, "633 nm": 57, "650 nm": 58}, "permittivity_at_633_nm": {"ε1": -2.8, "ε2": 18}, "interband_ε2": {"0.5 eV": 41, "0.75 eV": 38, "1 eV": 37, "1.25 eV": 36, "1.5 eV": 36, "2 eV": 17, "3 eV": 15, "5 eV": 8.8}, "plasmonic_quality_−ε1/ε2_at_633_nm": 0.15, "colour_CIELAB": {"L*": 76, "a*": 3, "b*": 7, "C*": 8}, "sunlight_absorbed_by_an_opaque_piece_percent": 44, "daylight_through_a_10_nm_film_percent": 29, "width_of_hyperbolic_range_eV": 0.0, "absorption_of_a_small_sphere_in_water_um2_per_um3": {"400 to 700 nm": 16, "700 to 1350 nm": 4.1}, "mean_interband_ε2_from_800_to_2500_nm": 38}, "structure": {"cell": {"a": 3.578, "c": 20.922}, "sites": [["Hf", "6c", 0, 0, 0.2381], ["Au", "3a", 0, 0, 0], ["P", "3b", 0, 0, 0.5]], "relaxed_in": "r²SCAN", "starting_structure": "a calculated one from the Alexandria database"}, "ground_state": {"method": "r²SCAN", "program": "dft", "energy_above_hull_meV_per_atom": 106, "magnetic_order": "none"}, "notes_on_the_results": {"notes": ["The free electrons' plasma energy is 3.38 eV (3.6 across c and 3.0 along c). The plasmon is given for light polarised across c, where the crystal conducts best. That polarisation's ε₁ first rises through zero at 0.55 eV, but with an ε₂ of 53 that is too damped to count as a plasmon. The lowest zero that is sharp, or has little loss, is the plasmon at 13.99 eV.", "Up to 8 eV, the mean ε₂ of the transitions between bands has a local peak of 15 at 3.8 eV. For light polarised across c, the ε₂ of the transitions between bands is already over 1 at 0.3 eV, the lowest energy that is looked at, so no onset is given. A clear window, in which it stays under 1 just above the plasmon, is looked for only where the plasmon lies under 5 eV.", "At 633 nm, by axis, ε is −6.2 + 16i across c and 4.1 + 21i along c. Depending on the polarisation, it reflects 59% across c and 52% along c, a contrast of 7 points.", "The absorption of a small sphere of it in water has no strong, clear peak between 0.5 and 5 eV, but rises to 56 μm² per μm³ by 5 eV. The sphere's plasmon needs ε₁ near −3.5 and a small ε₂.", "From 3.84 eV to 5.52 eV, ε₁ is negative for one polarisation and positive for another, and that is the widest of several such stretches. But to count as hyperbolic it has to be larger in size than ε₂ in both, and no such range is 0.05 eV wide. Within that stretch it comes nearest at 4.24 eV, where ε is −3.4 + 12i across c and 3.8 + 9.5i along c."]}, "run_times": {"this_property": ["r²SCAN single point with independent-particle optics (4 atoms, 864 k-points, 73 bands, k·p interpolation between the k-points): 29 s on 4 vCPUs (AMD EPYC)."]}}